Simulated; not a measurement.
{"formula": "ZrC", "space_group": "Fm-3m", "property": "relaxed structure and ground state", "method": {"name": "r²SCAN", "program": "ABINIT 10.8.3", "in_general": "The crystal is relaxed with density functional theory in ABINIT, a plane-wave PAW code, using r²SCAN, a meta-GGA functional, with spin. DFT starts from a learned potential's guess (PET-MAD or PET-OMat) where that lies near the starting structure, and from the starting structure too where the guess goes far. A few collinear magnetic orders are tried wherever a moment survives, and the relaxation keeps the starting symmetry unless such an order lowers it. All this is at 0 K, for perfectly ordered crystals, without zero-point energy, spin–orbit coupling, a Hubbard U or long-range dispersion forces. ABINIT's PAW files are the JTH set, which was made with PBE."}, "structure": {"cell": {"a": 4.71}, "sites": [["Zr", "4a", 0, 0, 0], ["C", "4b", 0.5, 0.5, 0.5]], "relaxed_in": "r²SCAN", "starting_structure": "a measured one from the Crystallography Open Database", "before_relaxation": {"space_group": "Fm-3m", "cell": {"a": 4.7}, "sites": [["Zr", "4a", 0, 0, 0], ["C", "4b", 0.5, 0.5, 0.5]]}}, "values": {"volume_Å3_per_atom": 13.06, "density_g_per_cm3": 6.56, "formation_energy_eV_per_atom": -0.997, "band_gap_eV": 0.0, "magnetic_order": "none"}, "measured": ["Measured at 298 K: a = 4.700 Å (Journal of Solid State Chemistry, 2012; COD 1562921). The relaxed volume is 0.6% larger."], "notes_on_the_results": {"notes": ["Relaxed ZrC: space group Fm-3m, 2 atoms in the primitive cell, 13.06 Å³ per atom, 6.56 g/cm³", "Neighbours: Zr has 6 C at 2.36 Å and 12 Zr at 3.33 Å [ZrC₆ octahedron]. C has 6 Zr at 2.36 Å.", "Formation energy: −0.997 eV per atom, from ω-Zr (space group P6/mmm, lower in r²SCAN than its usual form) and graphite (space group P6_3/mmc).", "Magnetism: no moments. No lower state came from starting with parallel spins.", "Band gap (r²SCAN): none, so it is a metal. Its electrons could fill whole bands, but these overlap the next by at least 1.32 eV. The density of states at the Fermi level, averaged over about 0.1 eV, is 0.13 per eV per atom."]}, "run_times": {"this_calculation": ["ABINIT, r²SCAN single point, 3 runs (2 atoms, light settings): from 19 s (12×12×12 k-mesh) to 49 s (12×12×12 k-mesh, spin-polarised) on 16 vCPUs, summing to 1.7 min.", "The learned potential PET-OMat, finite-difference Hessian to precondition DFT's relaxation, 2 runs (2 atoms): 7 to 9 s each on 4 vCPUs.", "ABINIT, r²SCAN relaxation, 2 runs (2 atoms, 2 steps): 49 s (16×16×16 k-mesh) and 61 s (12×12×12 k-mesh) on 16 vCPUs.", "ABINIT, r²SCAN single point with band energies (2 atoms, 12×12×12 k-mesh, bands at 145 k-points): 31 s on 16 vCPUs (AMD EPYC).", "Together these used 66 vCPU-minutes."]}}